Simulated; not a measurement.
{"step": "N2* → 2 N*", "covered_by": "NH*, 10 in the cell, or 9.1 a nm²", "face": "Ir(211)", "about": "Part of a network of reactions for the thermal atomic layer deposition of Ir on itself. The slab was cut from the crystal at rev-vdW-DF2's lattice (a = 3.859 Å), and is 8.5 Å thick, with its lowest 50% of atoms held. It has (111) terraces three atoms wide, between (100) steps. In rev-vdW-DF2's tests of this slab with Cl, CO and an adatom, a finer k-mesh than the energies' moved an energy of adsorption by up to 0.008 eV (0.4%), a wider cell (where the site was the same) by 0.009 eV (0.5%), and more held layers by 0.02 eV (1.2%), where the percentages are of those energies' mean size.", "method": "Plane-wave PAW DFT in our DFT code. rev-vdW-DF2 made the structures and vibrations, from starts that learned potentials proposed, and r²SCAN+rVV10, optB88-vdW and RPBE are single points on those structures. optB88-vdW is close kin to rev-vdW-DF2, so their agreement shows little. RPBE has no dispersion, so it binds large fragments too weakly, to the slab and to each other. A star marks what is adsorbed. Energies are electronic, with no zero-point energy unless they say so. PET-MAD ran with D3 dispersion. The slab is Ir72, with its lowest 36 atoms held, in a cell of 1.09 nm² by 25 Å, with a dipole correction. Its k-mesh is 2×2 shifted for structures and 3×3 shifted for energies, which are extrapolated from a Gaussian smearing of 0.2 eV. Each energy had a search for lower electronic states. rev-vdW-DF2's also tested for a magnet, and the other methods have spin only where it found one. In a bond or a structure the slab's atoms are marked (s) and the layer's (l), and z is from the slab's highest atom under the layer alone. Atoms count as bonded within 1.22 times the sum of their covalent radii plus 0.1 Å, and hollows of different stacking aren't told apart. Wavenumbers are with the slab held still, so by the reduced mass the stretch of a bond to one of its atoms is too low, by up to about half where that atom is much the lighter. The layer is held still too, so the stretch of a heavy atom's bond to one of its light atoms can be several times too low. The layer's copies are spectators, and whatever the equation names is added to them. Every structure has that same count, which stay whole on the slab but are arranged anew, and its energy is taken against the layer alone, as its own search arranged it, which needn't be the lowest way. What is added can squeeze the spectators into the rest of a small cell, which can cost more than on a wide face at this coverage. Only a metal atom that is added, bare or in a complex, may bond to spectators, and not if one of its ligands is their like. Any other bond to one counts as another species, and so as another step. Whether such a layer would form, or last at a process's temperature, isn't tested here. Each reactant and product is at its lowest found, in a cell of its own with the whole layer.", "the_layer_alone_in_rev-vdW-DF2": {"copies_by_their_bonds": {"N to 3 Ir": 5, "N to 2 Ir": 5}}, "search": "The learned potential PET-MAD began 18 scans and 40 guesses with the bonds half made, tried tops in 80 further arrangements of the spectators, and refined the lowest. DFT tried 2 of its lowest paths, and a lower one may exist. Moves between sites, of the spectators too, are taken to be faster than the step.", "known_errors": ["Against 15 barriers of small molecules on Ru, Rh, Ir and NiAl, derived from measurements (three are those of functionals that match molecular beams, one of them RPBE), the mean absolute error was 0.41 eV (46% of the mean size) in rev-vdW-DF2, 0.50 (55%) in r²SCAN+rVV10, 0.35 (39%) in optB88-vdW and 0.16 (18%) in RPBE. On average rev-vdW-DF2 put the 7 from the gas 0.56 eV (77%) too low, the 5 splittings on the surface 0.29 eV (31%) too low and the 3 recombinations 0.28 eV (22%) too high. In rev-vdW-DF2, 29 differences between them of over 0.2 eV (0.87 on average) were 58% off, and 86% had the right sign. So rev-vdW-DF2 missed our pass mark (0.2 eV and 25%, with differences under 50% off and 85% right in sign). RPBE met it. Trends between faces are barely tested. No measured case had a halogen, a precursor or a large ligand, or was on Mo or a silicide.", "That check is of clean faces. Among spectators only two values were checked, water's binding among O on Ru and CO's barrier to burning among O on Rh (with 0.44 of a layer, against the measured 0.5), and the mean absolute error was 0.18 eV (20% of the mean size) in rev-vdW-DF2, 0.33 (37%) in r²SCAN+rVV10, 0.18 (21%) in optB88-vdW and 0.27 (30%) in RPBE. These are too few for a pass.", "A lower arrangement may exist. A fragment that is no step's reactant has seldom had such a start.", "Of 161 random states and tops on covered faces, a search twice as long from another seed found one lower by over 0.1 eV for 29 (18%), by 1.12 eV at most, and only a higher one for 25. It found one for 1 of the 2 that had none.", "In 14 random cases with no spin in the narrower cells, VASP's r²SCAN+rVV10 gave the saddles' heights over their two ends within 0.008 eV of this program's on average (1.0% of their mean size), and 0.04 eV at worst."], "outcome": "The top is a saddle that was converged on DFT's forces, with a negative curvature along its mode. DFT relaxations from its two sides gave the structures before and after it. Those could stop at 0.05 eV/Å, so either may be a shelf and no true minimum.", "top_above_the_reactants_eV": {"covered": {"rev-vdW-DF2": 2.47, "r²SCAN+rVV10": 2.49, "optB88-vdW": 2.68, "RPBE": 3.06, "range": "0.59 eV, 22% of their mean size (0.21 eV without RPBE)"}, "clean": {"rev-vdW-DF2": 1.5, "r²SCAN+rVV10": 1.5, "optB88-vdW": 1.63, "RPBE": 2.02}}, "top_above_the_free_molecule_eV": {"covered": {"rev-vdW-DF2": 2.15, "r²SCAN+rVV10": 2.06, "optB88-vdW": 2.32, "RPBE": 3.26, "range": "1.20 eV, 49% of their mean size (0.26 eV without RPBE)", "signs": "agree"}, "clean": {"rev-vdW-DF2": 0.51, "r²SCAN+rVV10": 0.36, "optB88-vdW": 0.67, "RPBE": 1.4}}, "top_above_the_products_eV": {"covered": {"rev-vdW-DF2": 0.91, "r²SCAN+rVV10": 0.96, "optB88-vdW": 0.99, "RPBE": 1.17, "range": "0.26 eV, 26% of their mean size (0.08 eV without RPBE)"}, "clean": {"rev-vdW-DF2": 1.8, "r²SCAN+rVV10": 1.9, "optB88-vdW": 1.87, "RPBE": 2.07}}, "reaction_energy_eV": {"covered": {"rev-vdW-DF2": 1.56, "r²SCAN+rVV10": 1.53, "optB88-vdW": 1.68, "RPBE": 1.88, "range": "0.35 eV, 21% of their mean size (0.15 eV without RPBE)", "signs": "agree"}, "clean": {"rev-vdW-DF2": -0.3, "r²SCAN+rVV10": -0.4, "optB88-vdW": -0.25, "RPBE": -0.05}}, "rise_of_the_top_from_the_clean_face_eV": {"rev-vdW-DF2": 1.64, "r²SCAN+rVV10": 1.7, "optB88-vdW": 1.64, "RPBE": 1.86, "range": "0.22 eV, 13% of their mean size (0.06 eV without RPBE)", "signs": "agree"}, "rates": {"about": "By transition-state theory, at kT/h over the highest in free energy of the top and the two sides, with no tunnelling, diffusion or count of equivalent paths. Where two fragments meet, a constant is per site, and is to be multiplied by both coverages. The adsorbate's atoms vibrate harmonically on a rigid slab, with imaginary modes and those under 50 cm⁻¹ raised to that, which understates the entropy of what is loosely bound. They leave out the layer's own vibrations and the entropy of its arrangements.", "°C": [200, 300, 400], "forward": {"rev-vdW-DF2_zero_point_change_to_the_top_eV": -0.05, "rev-vdW-DF2_prefactor_over_the_top_at_300_°C_per_s": "5.3e+11", "log10_rate_constant_per_s": {"rev-vdW-DF2": [-14.0, -9.5, -6.4], "r²SCAN+rVV10": [-14.3, -9.7, -6.6], "optB88-vdW": [-16.2, -11.4, -7.9], "RPBE": [-20.3, -14.7, -10.8], "range": [6.3, 5.2, 4.4], "range_without_RPBE": [2.2, 1.9, 1.5]}}, "backward": {"rev-vdW-DF2_zero_point_change_to_the_top_eV": -0.01, "rev-vdW-DF2_prefactor_over_the_top_at_300_°C_per_s": "6.4e+12", "log10_rate_constant_per_s": {"rev-vdW-DF2": [3.2, 4.9, 6.1], "r²SCAN+rVV10": [2.7, 4.5, 5.7], "optB88-vdW": [2.3, 4.2, 5.5], "RPBE": [0.4, 2.6, 4.1], "range": [2.8, 2.3, 2.0], "range_without_RPBE": [0.9, 0.7, 0.6]}}, "from_the_gas": {"about": "Of an ideal gas that is trapped at every collision, and then either leaves or takes this step, on 15 sites a nm². It assumes a free way to where the path begins, which may be a ready hole in the layer, so the real chance may be orders of magnitude lower.", "collisions_per_site_and_s_at_10_Pa": [15000.0, 14000.0, 13000.0], "log10_chance_per_collision_if_the_way_in_is_free": {"rev-vdW-DF2": [-27.0, -22.9, -20.1], "r²SCAN+rVV10": [-26.0, -22.1, -19.4], "optB88-vdW": [-28.7, -24.4, -21.3], "RPBE": [-38.8, -32.7, -28.3], "range": [12.8, 10.6, 8.9], "range_without_RPBE": [2.7, 2.3, 1.9]}}}, "in_rev-vdW-DF2": {"apart": {"N2*": "N to 1 Ir", "N*": "N to 3 Ir"}, "along_the_path": {"before": {"eV_against_the_top_on_the_structures_mesh": -0.71, "parting_N1–N2_Å": 1.33, "bonded": "N to 2 Ir; N to 3 Ir"}, "top": {"eV_against_the_top_on_the_structures_mesh": 0.0, "parting_N1–N2_Å": 2.1, "bonded": "N to 2 Ir; N to 3 Ir"}, "after": {"eV_against_the_top_on_the_structures_mesh": -0.02, "parting_N1–N2_Å": 2.44, "bonded": "N to 2 Ir; N to 3 Ir"}}, "at_the_top": {"bonds_to_the_slab_Å": {"N1–Ir(s)": [1.92, 1.93], "N2–Ir(s)": [1.97, 1.99, 1.99]}, "bader_charge_e": -1.26, "bader_charges_e": {"N1": -0.58, "N2": -0.68}, "work_function_eV": {"the_layer_alone": 3.67, "with_it": 3.99}, "wavenumbers_cm-1": "100i 459 474 503 568 629", "to_the_nearest_spectators_Å": ["N2–N(l) 2.73", "N1–N(l) 2.86", "N1–N(l) 2.87"], "structure_Å": "N1 0.00 0.00 1.03; N2 1.05 1.33 -0.21; Ir(s) 0.49 -1.55 -0.01; Ir(s) -1.61 0.16 -0.01; Ir(s) -0.26 1.85 -1.59; Ir(s) 1.84 0.12 -1.58; Ir(s) 2.24 2.81 -0.80; N(l) 3.53 2.13 0.61; N(l) -2.66 0.96 1.45; N(l) 1.47 -2.43 1.44"}}, "notes": ["In RPBE the reactant lies above the free molecule at this structure, so barriers and rates from that state mean little there."], "run_times": ["a search for a fragment's layers with the learned potential PET-MAD (120 atoms): 3,368 s on 16 vCPUs (AMD EPYC).", "anneals by molecular dynamics, and relaxations with a learned potential, and not DFT (92 atoms): 101 s on one shared H100.", "relaxations with a learned potential, and not DFT (92 atoms): 2 s on one shared H100.", "rev-vdW-DF2 relaxation of a slab in our DFT code, 4 runs (92 atoms): 107 to 181 s each on 16 vCPUs (AMD EPYC).", "rev-vdW-DF2 single point on a slab in our DFT code, with a search for lower electronic states, 3 runs (92 to 94 atoms): 28 to 303 s each on 16 vCPUs (AMD EPYC).", "a search for a fragment's poses with the learned potential PET-MAD (74 atoms): 166 s on 16 vCPUs (AMD EPYC).", "a search for a step's saddles with the learned potential PET-MAD, 2 runs (74 to 94 atoms): 634 to 1,236 s each on 16 vCPUs (AMD EPYC).", "a search for a fragment's poses among spectators with the learned potential PET-MAD (94 atoms): 382 s on 16 vCPUs (AMD EPYC).", "rev-vdW-DF2 search for a saddle and its ends in our DFT code, with the learned potential PET-MAD choosing the steps (94 atoms): 977 s on 16 vCPUs (Intel Xeon).", "r²SCAN+rVV10 single point on a slab in our DFT code, with a search for lower electronic states, 2 runs (92 to 94 atoms): 231 to 278 s each on 16 vCPUs (AMD EPYC).", "optB88-vdW single point on a slab in our DFT code, with a search for lower electronic states, 2 runs (92 to 94 atoms): 65 to 80 s each on 16 vCPUs (AMD EPYC).", "RPBE single point on a slab in our DFT code, with a search for lower electronic states, 2 runs (92 to 94 atoms): 33 to 104 s each on 16 vCPUs (AMD EPYC, Intel Xeon).", "rev-vdW-DF2 force constants of an adsorbate by finite differences in our DFT code (94 atoms): 245 s on 16 vCPUs (AMD EPYC)."]}